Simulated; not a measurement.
{"formula": "CaAg2GeBr6", "space_group": "C2/c", "property": "Bader charges", "method": {"name": "r²SCAN+rVV10, with Bader's analysis of the density", "program": "our DFT code", "known_error": "In our tests on over 100 crystals, our DFT code's and VASP's mean charges of an element differed by 0.01 e in the median, and by about 0.3 e at most, in perchlorates, where our DFT code's match a calculation with all the electrons."}, "notes": ["Sites are numbered by element in the order of the structure's list, and are given only where an element's atoms differ by 0.05 e or more.", "A Bader charge is not an oxidation state: in a salt it's usually smaller, and in an alloy it also counts how the atoms share the space.", "Our own script averages the atoms' charges, and gives any maximum of the density on a bond between two like atoms of a non-metal or metalloid to those atoms.", "The remaining notes are on the crystal's structure and ground state.", "r²SCAN+rVV10 puts Cu's and Ag's filled d levels too high, so such a compound's gap is typically 1 to 2 eV too narrow, and can close."], "caution": "The crystal's structure or ground state is in some doubt; see the notes after the results.", "structure": {"cell": {"a": 12.483, "b": 12.838, "c": 7.425, "beta": 101.18}, "sites": [["Ag", "8f", 0.1211, 0.0866, 0.2882], ["Ca", "4e", 0, 0.4172, 0.25], ["Ge", "4e", 0, 0.7523, 0.25], ["Br", "8f", 0.1247, 0.2601, 0.1052], ["Br", "8f", 0.1311, 0.422, 0.6193], ["Br", "8f", 0.1246, 0.101, 0.646]], "relaxed_in": "r²SCAN+rVV10", "starting_structure": "a calculated one from the Alexandria database"}, "values": {"mean_charges_e": {"Ag": 0.49, "Ca": 1.56, "Ge": 1.01, "Br": -0.59}, "charges_of_unlike_sites_e": {"Br1": -0.59, "Br2": -0.71, "Br3": -0.48}, "mean_basin_volumes_Å3": {"Ag": 22.2, "Ca": 13.9, "Ge": 18.1, "Br": 35.7}}, "ground_state": {"method": "r²SCAN+rVV10", "program": "our DFT code", "energy_above_hull_meV_per_atom": 31, "magnetic_order": "none"}, "notes_on_the_results": {"notes": ["The remaining notes are on the crystal's structure and ground state.", "The crystal's relaxation moved far from the starting structure."]}, "run_times": {"this_property": ["Our DFT code, r²SCAN+rVV10 single point with Bader charges (20 atoms, 75 k-points): 28 s on 16 vCPUs (Intel Xeon)."]}}